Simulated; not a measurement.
{"formula": "TiPd5", "space_group": "Cmmm", "property": "optical response and colour of a metal", "method": {"name": "r²SCAN", "program": "dft", "known_error": "In our tests on 21 metals, its reflectance near 633 nm missed the measured one by 4 percentage points in the median, but by 19 to 28 in copper, TiN and AuAl₂, and in an earlier test by 38 in VN."}, "notes": ["The spectrum is that of independent particles, without local fields or spin–orbit coupling. The free electrons' damping isn't calculated, but taken as 0.1 eV. The transitions between bands are smeared by 0.1 eV, and their lifetimes, which would smooth peaks and dips, are left out.", "A reflectance is a flat surface's at normal incidence, and the colour is that of its mirror reflection in daylight. They and ε are means over polarisations. The film is free-standing and has that mean ε, and the sunlight is AM1.5G. The sphere is far smaller than the wavelength, and a value for a range is a mean over photon energy.", "The lowest plasmon is taken as the first energy at which ε₁ rises through zero with an ε₂ under 2, or under 5 if that zero is sharp. The strongest peak of energy loss can lie far higher. Over 8 eV ε₁ often grazes zero, so the plasmon can be many eV wide, and another zero could have counted. Its energy hasn't been tested against measurement."], "values": {"unscreened_plasma_energy_of_free_electrons_eV": 4.2, "least_unscreened_plasma_energy_over_polarisations_eV": 3.74, "polarisation_of_plasmon_and_onset": "along c", "lowest_plasmon_eV": 8.55, "interband_onset_eV": null, "reflectance_percent": {"450 nm": 66, "550 nm": 67, "633 nm": 67, "650 nm": 67}, "permittivity_at_633_nm": {"ε1": -5.3, "ε2": 44}, "interband_ε2": {"0.5 eV": 44, "0.75 eV": 45, "1 eV": 49, "1.25 eV": 39, "1.5 eV": 40, "2 eV": 42, "3 eV": 20, "5 eV": 5.4}, "plasmonic_quality_−ε1/ε2_at_633_nm": 0.12, "colour_CIELAB": {"L*": 85, "a*": 0, "b*": 1, "C*": 1}, "sunlight_absorbed_by_an_opaque_piece_percent": 35, "daylight_through_a_10_nm_film_percent": 11, "width_of_hyperbolic_range_eV": 0.0, "absorption_of_a_small_sphere_in_water_um2_per_um3": {"400 to 700 nm": 9.1, "700 to 1350 nm": 3.1}, "mean_interband_ε2_from_800_to_2500_nm": 44}, "structure": {"cell": {"a": 3.915, "b": 11.542, "c": 3.942}, "sites": [["Ti", "2a", 0, 0, 0], ["Pd", "2c", 0.5, 0, 0.5], ["Pd", "4i", 0, 0.3392, 0], ["Pd", "4j", 0, 0.1639, 0.5]], "relaxed_in": "r²SCAN", "starting_structure": "a calculated one, made by putting other elements into a structure from the Materials Project or the Crystallography Open Database and relaxing it with the learned potential PET-OMat"}, "ground_state": {"method": "r²SCAN", "program": "dft", "energy_above_hull_meV_per_atom": 0, "magnetic_order": "none"}, "notes_on_the_results": {"notes": ["The free electrons' plasma energy is 4.20 eV (4.3 along a, 3.7 along b and 4.5 along c). The plasmon is given for light polarised along c, where the crystal conducts best. That polarisation's ε₁ first rises through zero at 0.88 eV, but with an ε₂ of 49 that is too damped to count as a plasmon. The lowest zero that is sharp, or has little loss, is the plasmon at 8.55 eV.", "Up to 8 eV, the mean ε₂ of the transitions between bands has a local peak of 47 at 1.8 eV. For light polarised along c, the ε₂ of the transitions between bands is already over 1 at 0.3 eV, the lowest energy that is looked at, so no onset is given. A clear window, in which it stays under 1 just above the plasmon, is looked for only where the plasmon lies under 5 eV.", "At 633 nm, depending on the polarisation, it reflects 67% along a, 69% along b and 67% along c, a contrast of 2 points.", "The absorption of a small sphere of it in water has no strong, clear peak between 0.5 and 5 eV, but rises to 99 μm² per μm³ by 5 eV. The sphere's plasmon needs ε₁ near −3.5 and a small ε₂.", "From 0.48 eV to 0.87 eV, ε₁ is negative for one polarisation and positive for another. But to count as hyperbolic it has to be larger in size than ε₂ in both, and no such range is 0.05 eV wide. Within that stretch it comes nearest at 0.60 eV, where ε is −6.8 + 42i along a, 11 + 62i along b and −11 + 57i along c."]}, "run_times": {"this_property": ["r²SCAN single point with independent-particle optics (6 atoms, 672 k-points, 58 empty bands): 26 min on 4 vCPUs (AMD EPYC)."]}}